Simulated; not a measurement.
{"formula": "Cs3Tb2DyS6", "space_group": "C2/m", "property": "point defect", "of": {"defect": "Cs vacancy", "site": ["Cs", "4g", 0, 0.3331, 0]}, "method": {"name": "DD-RSH-CAM supercell at one k-point, with the atoms held where r²SCAN+rVV10 left them after a search in PBEsol, and corrected for its size", "program": "VASP 6.6.1, with our DFT code for the band gap and the permittivities, and pydefect 0.10.1 for the correction"}, "notes": ["The remaining notes are on the crystal's structure and ground state.", "Tb and Dy are calculated as trivalent, with their 4f electrons held in the core, so those moments and levels are left out. Their PAW files are pslibrary's, regenerated with an added f projector that was set by agreement with VASP.", "The gap in r²SCAN+rVV10 is usually too narrow, but the 4f levels that are left out, above all Pr's and Tb's, can really lie inside a wide gap, and make the real one narrower still."], "caution": "Some of these results are doubtful; see the notes after them.", "values": {"host_band_gap_eV": 3.68, "stable_charges": [0, -1], "further_charges_may_be_stable": true, "transition_levels": [{"charges": "0/-1", "above_valence_band_eV": 0.44, "below_conduction_band_eV": 3.25}]}, "structure": {"cell": {"a": 7.043, "b": 12.2, "c": 8.36, "beta": 106.31}, "sites": [["Cs", "2a", 0, 0, 0], ["Cs", "4g", 0, 0.3331, 0], ["Tb", "4h", 0, 0.1666, 0.5], ["Dy", "2d", 0, 0.5, 0.5], ["S", "4i", 0.2291, 0, 0.6835], ["S", "8j", 0.2271, 0.334, 0.6833]], "relaxed_in": "r²SCAN+rVV10", "starting_structure": "a calculated one from the Alexandria database"}, "ground_state": {"method": "r²SCAN+rVV10", "program": "our DFT code", "energy_above_hull_meV_per_atom": 3, "magnetic_order_without_4f_moments": "none"}, "notes_on_the_results": {"notes": ["Charges from +1 to −1 were calculated, in a supercell of 48 atoms whose images lie 11.7 Å apart. There, at one mean-value k-point, away from Γ, VASP relaxed six defect structures with PBEsol, and then, with r²SCAN+rVV10, the best at each charge that the defect held. A relaxation stops, often at its first step in the second functional, once it is predicted to gain under 4 meV more in the first or 8 meV in the second, and that gain is counted. One that runs out of steps may have up to 50 meV left. The size correction (after Kumagai and Oba) uses a static permittivity of 8.8 to 13.4 by axis. Of two sites it is on the one that is lowest at a charge of −1, by 0.00 eV in PBEsol. Its other charges were started only there, and on another site its levels may differ.", "VASP then ran DD-RSH-CAM on two of the defect's structures and on the perfect cell, with the atoms held. Those are the states that were stable in r²SCAN or might become so, and the hybrid hasn't tested any other charge. The valence-band top is the perfect cell's highest level, moved by r²SCAN's step from its k-point to the true top, and the gap of 3.7 eV is DD-RSH-CAM's by our DFT code. The 4f electrons of Tb and Dy are held in the core, so any band edge, level or trapping that they would bring is left out. DD-RSH-CAM's share of exact exchange falls from 100% at short range to 21% at long range, which is the inverse of the crystal's electronic permittivity, and is half way between at 0.4 Å.", "As the Fermi level rises through the gap, the defect's charge goes from 0 to −1. (0/−1) lies 0.44 eV above the valence-band top and 3.25 eV below the conduction-band bottom. No positive state was found to be stable in the gap (but no starting structure put a second hole into the first one's distortion).", "Counting from the valence-band top, the study from r²SCAN+rVV10's energies, in HSE06's gap of 3.0 eV, has (0/−1) at 0.35 eV. That puts (0/−1) 2.64 eV below HSE06's conduction-band bottom. That study's energy at a charge of 0 isn't plain r²SCAN's, whose self-interaction tends to spread a carrier. The trapped hole's energy is taken from its orbital, as calculated in the same structure without that carrier.", "At a charge of −1, its 6 nearest S (at first 3.46 Å away) move about 0.05 Å outwards, and its 6 nearest Cs (at first 4.07 Å away) move about 0.15 Å inwards. At a charge of 0, with one unpaired electron and 63% of the atoms' spin on two S, its 6 nearest S (at first 3.46 Å away) move about 0.05 Å outwards, and its 6 nearest Cs (at first 4.07 Å away) move about 0.15 Å inwards.", "With self-interaction taken out, the study in r²SCAN traps a hole 0.35 eV from the valence-band top, at a charge of 0. Methods can differ by half an eV or more on such a carrier, even on one structure."], "on_the_method": {"known_error": "This sort of defect wasn't checked systematically, but donors' levels deeper than 0.1 eV were 0.4 eV from measured ones on average, and anion vacancies' 0.2 eV."}}, "run_times": {"this_property": ["Our DFT code, r²SCAN DFPT permittivity and Born charges with their ground state (12 atoms, 48 k-points, 4×4×4 k-mesh for the field's response in a reduced basis, 288-point k-mesh for the sum of the electric susceptibility): 69 s on 16 vCPUs (AMD EPYC).", "Our DFT code, RPA@r²SCAN dielectric matrix at one q-point with its ground state (12 atoms, 3 k-points, 1,438 empty bands, 150 eV screening cutoff): 53 s on 16 vCPUs (Intel Xeon).", "Our DFT code, DD-RSH-CAM single point (12 atoms, 30 k-points): 76 s on 16 vCPUs (Intel Xeon).", "Our DFT code, DD-RSH-CAM's screened stand-in single point with band energies (12 atoms, 30 k-points, bands at 3 k-points): 4.0 min on 16 vCPUs (Intel Xeon).", "Our DFT code, r²SCAN single point, 2 runs (12 atoms): 14 s (30 k-points) and 31 s (108 k-points) on 4 vCPUs (Intel Xeon).", "Our DFT code, r²SCAN single point with band energies, 2 runs (12 atoms, 30 k-points): 10 s (bands at 51 k-points) and 17 s (bands at 77 k-points) on 16 vCPUs (Intel Xeon).", "Our DFT code, r²SCAN single point with band energies, 2 runs (12 atoms): 23 s (4×4×4 k-mesh, bands at 4 k-points) and 28 s (30 k-points, bands at 36 k-points) on 4 vCPUs (Intel Xeon).", "Our DFT code, HSE06 single point with band energies (12 atoms, 30 k-points, bands at 3 k-points): 3.1 min on 16 vCPUs (Intel Xeon).", "Our DFT code, r²SCAN DFPT Γ-point phonons, permittivity and Born charges with their ground state (12 atoms, 48 k-points, 4×4×4 k-mesh for the field's response in a reduced basis, 288-point k-mesh for the sum of the electric susceptibility): 9.8 min on 16 vCPUs (Intel Xeon).", "pydefect, finite-size charge corrections, 12 runs: 1 to 3 s each on 4 vCPUs (AMD EPYC), summing to 16 s.", "Its runs, timed or not, include those on the perfect crystal, and the semilocal search for the defect's structures."]}}